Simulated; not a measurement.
{"formula": "Ag2SeO3", "space_group": "P2_1/c", "property": "Seebeck coefficient against doping and temperature", "of": {"carriers": "electrons"}, "method": {"name": "Boltzmann equation at a constant relaxation time, on r²SCAN's bands with spin–orbit coupling", "program": "The DFT code and BoltzTraP2 26.3.1", "known_error": "In our only tests with gaps over 1 eV in r²SCAN, on three oxides and TiCoSb, whose gaps reach 2.2 eV, it fell short of all 14 measured coefficients, typically by a third. Our checks add no k-points between the lines that a note describes, so a value can occasionally be off by several times what they show, above all where many bands cross near an edge, as in a supercell."}, "notes": ["Each mass is that of one parabolic band with as many electrons and the same conductivity or Seebeck coefficient.", "The values without an axis are for grains of all orientations side by side. In so low a symmetry the axes are the conductivity's principal ones, which are found anew at each doping and temperature.", "While one sign of carrier conducts, the coefficient depends on how the relaxation time changes with energy, and not on its length. The second set of values has scattering in proportion to the density of states, which in doped crystals missed measurements by more, nearly always falling short, and sometimes had the wrong sign.", "The highest power factor is sought among the dopings of 10¹⁷ to 10²¹ per cm³ that give the coefficient the carriers' own sign, and leave the Fermi level within 0.5 eV of the gap.", "Doping only moves the Fermi level in the static crystal's bands, which is crude at 10²¹ per cm³. Phonon drag and polarons are left out, and whether the crystal can be so doped or so heated isn't calculated.", "The remaining notes are on the crystal's structure and ground state.", "r²SCAN puts Cu's and Ag's filled d levels too high, so such a compound's gap is typically 0.8 to 1.5 eV too narrow, and can close."], "values": {"net_doping_per_cm3": [1e+18, 1e+19, 1e+20, 1e+21], "seebeck_coefficient_microvolt_per_K": {"300 K": [-488, -292, -119, -28], "600 K": [-578, -381, -193, -56], "900 K": [-631, -434, -241, -80]}, "seebeck_coefficient_with_scattering_by_density_of_states_microvolt_per_K": {"300 K": [-442, -248, -86, -11], "600 K": [-530, -333, -149, -27], "900 K": [-581, -383, -193, -42]}, "seebeck_coefficient_by_axis_microvolt_per_K": {"best conducting": {"300 K": [-486, -291, -118, null], "600 K": [-576, -379, -191, null], "900 K": [-628, -430, -238, -86]}, "second": {"300 K": [-489, -293, -120, null], "600 K": [-580, -383, -195, null], "900 K": [-634, -436, -243, null]}, "third": {"300 K": [-488, -292, -119, -31], "600 K": [-579, -382, -193, -58], "900 K": [-633, -435, -242, -80]}}, "conductivity_over_relaxation_time_1e18_per_ohm_m_s": {"300 K": [0.029, 0.29, 2.9, 26], "600 K": [0.028, 0.28, 2.8, 25], "900 K": [0.027, 0.27, 2.7, 24]}, "conductivity_over_relaxation_time_by_axis_1e18_per_ohm_m_s": {"best conducting": {"300 K": [0.034, 0.34, 3.4, 29], "600 K": [0.033, 0.33, 3.2, 28], "900 K": [0.031, 0.31, 3.1, 27]}, "second": {"300 K": [0.032, 0.32, 3.2, null], "600 K": [0.031, 0.31, 3.1, null], "900 K": [0.03, 0.3, 3.0, null]}, "third": {"300 K": [0.022, 0.22, 2.1, 19], "600 K": [0.021, 0.21, 2.1, 19], "900 K": [0.021, 0.2, 2.0, 18]}}, "fermi_level_above_the_conduction_band_bottom_eV": {"300 K": [-0.08, -0.02, 0.07, 0.35], "600 K": [-0.22, -0.1, 0.05, 0.34], "900 K": [-0.38, -0.2, 0.0, 0.33]}, "conductivity_mass_in_electron_masses": {"300 K": [0.96, 0.96, 0.98, 1.1], "600 K": [0.99, 0.99, 1.0, 1.1], "900 K": [1.0, 1.0, 1.0, 1.2]}, "seebeck_mass_in_electron_masses": {"300 K": [0.95, 0.96, 0.96, 0.94], "600 K": [0.97, 0.97, 0.97, 0.95], "900 K": [0.97, 0.97, 0.97, 0.93]}, "highest_power_factor_over_relaxation_time_1e10_W_per_m_K2_s": {"300 K": 4.1, "600 K": 11, "900 K": 20}, "doping_at_that_power_factor_per_cm3": {"300 K": 8e+19, "600 K": 2e+20, "900 K": 4e+20}, "seebeck_coefficient_at_that_power_factor_microvolt_per_K": {"300 K": -134, "600 K": -134, "900 K": -146}, "gap_of_these_bands_eV": 2.19}, "structure": {"cell": {"a": 4.821, "b": 10.358, "c": 6.986, "beta": 89.7}, "sites": [["Ag", "4e", 0.2293, 0.0848, 0.1271], ["Ag", "4e", 0.2217, 0.7492, 0.0965], ["Se", "4e", 0.2515, 0.0924, 0.6578], ["O", "4e", 0.1034, 0.6064, 0.8557], ["O", "4e", 0.2739, 0.5347, 0.313], ["O", "4e", 0.3124, 0.2186, 0.812]], "relaxed_in": "r²SCAN", "starting_structure": "a calculated one from the Materials Project"}, "ground_state": {"method": "r²SCAN", "program": "dft", "energy_above_hull_meV_per_atom": 0, "magnetic_order": "none"}, "notes_on_the_results": {"notes": ["The bands have a gap of 2.19 eV, against a gap of 2.21 eV without spin–orbit coupling.", "Within 0.3 eV of their bottom, the conduction bands have minima at Γ (one valley).", "The sums count the calculated bands' states within 1.2 eV of the band edges, with BoltzTraP2's limit on the Fermi function's argument (fd._FD_XMAX) set to 60. For the second set, our script finds the mean squared velocity at each energy in bins of 0.005 meV, on up to eight randomly shifted k-meshes.", "BoltzTraP2 interpolated the bands from 378 k-points that symmetry leaves distinct, and misses further points near the edges by about 1 meV. The crystal's lattice planes lie up to 10.4 Å apart, so each k-point near a band edge was put on a line of 12 across the zone, at right angles to those planes. As a check, the sums were repeated with lines of half as many, and with a Fourier series that is smoother from one line to the next, each time with other random shifts. That changes the given tables of Seebeck coefficients and conductivities by 4% or less, with a coefficient's size taken as at least 86 μV/K and at most 500. Any that it changes by over 5%, or doesn't give, is null, as is an axis's coefficient wherever its conductivity is. So is any mass or power factor that rests on one, or itself changes by over 10%, or whose best doping isn't settled."]}, "run_times": {"this_property": ["r²SCAN+SOC single point with band energies, 2 runs (24 atoms, 36 k-points): 41 s (bands at 42 k-points) and 1.8 min (bands at 134 k-points) on 16 vCPUs (AMD EPYC).", "r²SCAN+SOC single point with band energies, 2 runs (24 atoms, 36 k-points, bands at 124 k-points): 3.0 to 3.5 min each on 16 vCPUs (Intel Xeon).", "BoltzTraP2, band interpolation and Boltzmann transport, 3 runs (24 atoms, 20 bands): from 15 s (195 irreducible k-points) to 20 s (378 irreducible k-points) on 4 vCPUs (AMD EPYC), summing to 52 s.", "BoltzTraP2, band interpolation and search for valleys (24 atoms, 20 bands, 136 irreducible k-points): 2 s on 4 vCPUs (AMD EPYC).", "Together these used 2.4 vCPU-hours."]}}